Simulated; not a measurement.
{"formula": "Zn3BeO4", "space_group": "Pmn2_1", "property": "point defect", "of": {"defect": "Al on Be's site"}, "method": {"name": "HSE06 supercell at one k-point, with the atoms held where r²SCAN left them after a search in PBEsol, and corrected for its size", "program": "VASP 6.6.1, with our DFT code for the band gap and the permittivities, and pydefect 0.10.1 for the correction"}, "notes": ["Charges from +1 to −1 were calculated, in a supercell of 64 atoms whose images lie 9.6 Å apart. There, at one mean-value k-point, away from Γ, VASP relaxed ten defect structures with PBEsol, and then, with r²SCAN, the best at each charge that the defect held. A relaxation stops, often at its first step in the second functional, once it is predicted to gain under 4 meV more in the first or 8 meV in the second, and that gain is counted. One that runs out of steps may have up to 50 meV left. The size correction (after Kumagai and Oba) uses a static permittivity of 8.3 to 9.0 by axis.", "Only the nearest neighbours are listed, so longer bonds may be left out.", "The remaining notes are on the crystal's structure and ground state.", "The gap of an oxide of Zn, Cd, In or tetravalent Sn in r²SCAN is often half the real one."], "caution": "Some of these results are doubtful; see the notes after them.", "values": {"host_band_gap_eV": 3.48, "stable_charges": [1, 0], "transition_levels": [{"charges": "+1/0", "above_valence_band_eV": 3.43, "below_conduction_band_eV": 0.06, "kind": "shallow donor"}]}, "structure": {"cell": {"a": 6.163, "b": 5.35, "c": 5.011}, "sites": [["Zn", "2a", 0, 0.1536, 0], ["Zn", "4b", 0.2476, 0.3283, 0.4979], ["Be", "2a", 0, 0.8273, 0.4966], ["O", "2a", 0, 0.1199, 0.6066], ["O", "2a", 0, 0.8229, 0.1689], ["O", "4b", 0.2231, 0.6817, 0.6047]], "relaxed_in": "r²SCAN", "starting_structure": "a calculated one from the Alexandria database"}, "ground_state": {"method": "r²SCAN", "program": "our DFT code", "energy_above_hull_meV_per_atom": 23, "magnetic_order": "none"}, "notes_on_the_results": {"notes": ["VASP then ran HSE06 on two of the defect's structures and on the perfect cell, with the atoms held. Those are the states that were stable in r²SCAN or might become so, and the hybrid hasn't tested any other charge. The valence-band top is the perfect cell's highest level, moved by r²SCAN's step from its k-point to the true top, and the gap of 3.5 eV is HSE06's by our DFT code.", "As the Fermi level rises through the gap, the defect's charge goes from +1 to 0. (+1/0) is shallow: no deeper state of its electron was found, and a hydrogen-like model with a calculated band mass of 0.3 free-electron masses binds it by roughly 0.055 eV. No negative state was found to be stable in the gap.", "Counting from the valence-band top, the study from r²SCAN's energies, in the same gap, has (+1/0) shallow, about 0.055 eV from the conduction-band bottom by a hydrogen-like model.", "At a charge of +1, it has 4 O at 1.75 Å, where Be had 4 O at 1.64 to 1.67 Å.", "In HSE06 some of the charge is in a band at a charge of 0, so that state is left out.", "At a charge of −1 the extra electrons spread widely from each of the search's usual starting structures that settled in PBEsol, whose conduction band lies too low. So four distorted starting structures were relaxed again at a k-point where that band lies 0.91 eV higher. None gave a settled structure with those electrons localised in the gap. A DX centre isn't ruled out.", "These further numbers aren't settled. A state at a charge of 0 isn't counted, since some of the charge is in a band. If it is counted, then by HSE06's own states, at +1 and 0, (+1/0) lies 0.53 eV inside the conduction band. The energy of so spread an electron depends on the cell. At its one k-point, the perfect crystal's lowest empty level lies 1.02 eV above the conduction-band bottom, and the electron gains up to 0.20 eV by exchange with itself.", "A shallow level's depth isn't the hybrid's own, since the model takes its mass and permittivity from the study in r²SCAN. HSE06 often makes so wide a gap too narrow, by a few tenths of an eV or, in the widest, by over 2 eV, so levels may lie further from one edge or both than is given, and one just inside the true gap may be missed.", "The remaining notes are on the crystal's structure and ground state.", "Learned potentials relaxed some other structures of this formula and put them higher, and DFT didn't calculate them, so one may still be lower."], "on_the_method": {"known_error": "Twenty donors' levels were 0.13 eV from measured ones on average, but the eight deeper than 0.1 eV were 0.3 off and the worst 1.2."}}, "run_times": {"this_property": ["Our DFT code, r²SCAN single point (16 atoms, 72 k-points): 12 s on 4 vCPUs (AMD EPYC).", "Our DFT code, HSE06 single point (16 atoms, 64 k-points): 37 s on 16 vCPUs (AMD EPYC).", "Our DFT code, r²SCAN single point with band energies (16 atoms, 108 k-points, bands at 4 k-points): 17 s on 4 vCPUs (AMD EPYC).", "Our DFT code, r²SCAN DFPT Γ-point phonons, permittivity and Born charges with their ground state (16 atoms, 96 k-points, further k-points of its own for the field's response): 62 s on 16 vCPUs (AMD EPYC).", "pydefect, finite-size charge corrections, 10 runs: 2 to 3 s each on 4 vCPUs (AMD EPYC), summing to 23 s.", "Its runs, timed or not, include those on the perfect crystal, and the semilocal search for the defect's structures."]}}